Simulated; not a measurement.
{"material": "amorphous SiO₂/largely crystalline HfO₂ with an oxide layer of 50% Ce and 50% W", "family": "dipole layers between amorphous silica and largely crystalline hafnia", "design": {"dopant": "Ce", "codopant": "W", "share": 50}, "added_cations_1e14_per_cm2": {"Ce": 3.63, "W": 3.63}, "method": "Learned potentials made this structure. NEP89 quenched the two films, and PET-MAD relaxed them, and then, with every mass set to 25 u, melted the middle of the stack at 5000 K, held it at 3200 K for 4.5 ps, cooled it to 1400 K in 9 ps and then to 100 K, and relaxed it. r²SCAN at 500 eV (PAW, Γ point, dipole correction) then relaxed it for up to 12 steps, towards 0.12 eV/Å. Atoms tagged 0 stayed where the potentials put them, and those tagged 2 moved as one body. The undoped stacks' and crystalline oxides' values were calculated beforehand in the DFT code, with the same PAW files. A threshold shift is the vacuum step of a blank, which is the same stack with a layer of HfO₂, less this stack's.", "check_against_measurements": "This method missed its check: for six elements, differences between mean shifts were 0.32 V off, where 0.25 was allowed and predicting no change gives 0.44. That supports a large change's direction, and not its size. The other quantities are unchecked. No measured shift was compared for Ce. No measured shift was compared for W.", "limits": "There is no silicon channel, gate metal or fixed charge, and the layer was put at the interface by hand. The potentials have no explicit long-range electrostatics. PET-MAD's energies favour large dipoles more than r²SCAN's do, so it probably exaggerates differences between layers. The slab's free faces can set its gap. The melt's height is fixed by an assumed volume for each oxide, which the added thickness mostly repeats.", "note": "This is one small glass. Its step scatters from glass to glass by 0.6 to 1.2 V, depending on the layer, so only the mean of many is a prediction. A state's shares are as the DFT code divides it among the atoms, and another division would give other shares.", "zero_of_the_shifts": "The blank only adds HfO₂ to HfO₂, which should shift nothing, yet its vacuum step lies 0.26 ± 0.05 V from that of the stack with no layer, for an unknown cause. So the zero of these shifts is unsure by about that much, and those from the blank were mostly more negative than the measured ones.", "threshold_shift_of_all_cells_V": {"mean": -0.465, "standard_error": 0.059, "cells": 124, "mean_from_the_stack_with_no_layer": -0.196}, "left_out_of_the_mean_because": "the gap was under 0.2 eV", "r2SCAN": {"vacuum_step_hafnia_less_silica_eV": -1.901, "slab_gap_eV": 0.049, "highest_filled_state_shares": {"O": 0.89, "Si": 0.06, "Hf": 0.0, "W": 0.0, "Ce": 0.05}, "lowest_empty_state_shares": {"O": 0.04, "Si": 0.0, "Hf": 0.0, "W": 0.0, "Ce": 0.95}, "threshold_shift_V": 0.506, "largest_force_left_eV_per_angstrom": 0.08, "dopants": {"Ce": {"effective_coordination_number": 4.81, "oxygen_bond_angstrom": 2.239, "share_of_its_oxygens_on_Si": 0.5, "share_of_its_oxygens_on_Hf": 0.11}, "W": {"effective_coordination_number": 4.37, "oxygen_bond_angstrom": 1.82, "share_of_its_oxygens_on_Si": 0.17, "share_of_its_oxygens_on_Hf": 0.5}}, "Si_O_Si_bridges": 42, "oxygens_on_one_Si": 12, "O_O_bonds": 0}, "structure_from_the_learned_potentials": {"cell_angstrom": [10.5, 10.5, 30.0], "elements": "O O Si O Si O O O O O Si Si O O O O O O O Si O O Si O O O O O Si O O O O Si O Si O Si O O Si O O O Si O O O Si O Si Si Si Si Si O O O O O O O O O Si Si Si Si O Si O Si O O O Hf O O O O O O O Hf Hf O O O O O Hf Hf O O O O O O Hf Hf O O Hf O Hf O O Hf Hf O Hf Hf O O Hf O Hf O O Hf O O O O O O Hf O Hf O O Hf O O O Hf O Hf Hf O O Hf Hf O O O W O O O W O O O O Ce O Ce Ce W O O O O O Ce O W O O O O", "tags": "1110110010000111110001001100101010111010100110110100000000110000011111112122121211122221112122111121111112211221122212222121222211221112112221121111111111111111111111111111", "positions_angstrom": [[1.62, 3.883, 11.914], [10.158, 4.324, 9.432], [2.322, 0.401, 9.49], [2.556, 7.418, 8.724], [9.595, 1.842, 11.613], [7.664, 6.07, 14.122], [2.048, 0.667, 7.898], [3.734, 3.728, 5.964], [1.416, 9.595, 9.882], [0.396, 8.59, 7.68], [4.088, 7.032, 8.374], [5.14, 9.681, 6.845], [4.251, 5.845, 7.287], [2.778, 10.006, 12.679], [3.897, 8.123, 11.56], [0.96, 8.658, 19.144], [0.121, 7.314, 9.787], [1.14, 6.476, 11.911], [7.866, 5.01, 7.575], [4.957, 4.532, 6.648], [5.914, 10.472, 8.047], [8.15, 0.021, 9.456], [1.022, 4.642, 8.538], [4.654, 8.32, 7.584], [5.817, 2.104, 14.622], [6.561, 8.871, 10.306], [7.579, 8.41, 7.876], [7.849, 2.363, 8.314], [8.953, 4.452, 10.537], [9.134, 9.117, 5.803], [8.172, 8.604, 14.445], [1.551, 3.405, 7.626], [7.449, 4.304, 9.932], [1.189, 8.236, 9.028], [3.249, 2.062, 12.796], [10.171, 7.04, 11.293], [5.979, 6.634, 12.221], [7.139, 3.821, 8.394], [3.63, 5.58, 11.698], [9.204, 5.132, 5.432], [2.108, 5.264, 11.286], [6.347, 9.361, 5.77], [3.873, 10.435, 6.172], [2.09, 5.089, 9.668], [4.673, 6.737, 11.257], [7.524, 7.031, 5.689], [2.045, 1.743, 10.368], [9.85, 1.633, 10.052], [2.306, 0.413, 6.314], [3.783, 10.415, 10.135], [7.704, 5.474, 6.026], [7.001, 9.549, 8.87], [0.225, 5.644, 5.82], [2.143, 3.384, 6.084], [7.676, 8.526, 6.25], [5.615, 3.677, 7.865], [6.231, 4.824, 5.62], [2.024, 1.841, 5.58], [4.948, 6.616, 9.678], [9.84, 0.833, 7.442], [0.423, 7.21, 5.364], [0.58, 5.734, 7.413], [1.295, 9.807, 5.648], [1.266, 4.502, 5.255], [0.193, 8.676, 6.088], [3.848, 5.699, 15.398], [6.092, 6.417, 13.84], [8.998, 1.24, 8.677], [9.062, 5.881, 11.286], [1.952, 2.3, 11.89], [5.337, 10.242, 12.457], [4.026, 9.755, 11.61], [9.101, 6.848, 22.91], [0.454, 3.073, 20.926], [7.351, 9.601, 24.684], [5.604, 8.312, 24.304], [5.138, 5.286, 14.458], [2.105, 4.328, 22.721], [3.542, 9.204, 15.181], [3.855, 1.918, 24.743], [5.611, 5.365, 18.795], [3.69, 3.197, 20.381], [1.97, 1.686, 15.291], [9.107, 3.069, 24.308], [0.352, 0.484, 23.21], [5.609, 4.32, 22.724], [0.357, 1.918, 24.737], [8.932, 2.556, 19.483], [6.66, 7.881, 17.068], [6.079, 2.563, 19.964], [9.102, 8.313, 24.303], [0.388, 1.72, 19.468], [3.848, 9.602, 24.678], [7.352, 7.16, 24.731], [3.901, 0.276, 21.08], [0.458, 0.319, 21.014], [3.924, 5.634, 21.04], [6.099, 7.69, 19.711], [7.353, 5.729, 23.204], [7.394, 1.184, 19.45], [7.218, 0.082, 21.066], [5.617, 0.131, 19.065], [5.499, 9.344, 20.626], [10.471, 2.022, 17.207], [4.066, 6.879, 18.89], [3.85, 7.162, 24.73], [3.853, 4.358, 24.676], [2.07, 4.532, 20.428], [4.116, 1.586, 19.249], [0.348, 9.603, 24.675], [3.851, 5.731, 23.204], [7.306, 6.47, 18.52], [7.372, 5.207, 20.992], [7.357, 1.916, 24.745], [3.853, 0.484, 23.216], [0.354, 4.359, 24.672], [2.058, 3.098, 16.805], [5.607, 9.571, 22.726], [2.104, 6.851, 22.906], [5.607, 3.066, 24.311], [2.106, 1.598, 22.922], [8.864, 5.041, 18.801], [5.602, 6.844, 22.914], [6.922, 1.829, 17.494], [2.1, 9.574, 22.72], [9.105, 4.323, 22.721], [2.106, 3.07, 24.306], [5.606, 1.595, 22.929], [2.151, 9.731, 20.596], [0.489, 4.461, 16.344], [9.104, 1.599, 22.924], [7.354, 0.481, 23.217], [1.507, 3.349, 18.772], [8.346, 5.932, 16.649], [3.626, 8.329, 20.322], [2.102, 8.314, 24.3], [3.756, 2.154, 17.45], [5.485, 4.364, 20.618], [0.352, 5.733, 23.199], [7.357, 4.357, 24.679], [9.097, 9.574, 22.724], [9.302, 4.323, 20.662], [9.412, 3.914, 17.144], [0.353, 7.163, 24.726], [4.19, 8.743, 17.793], [0.32, 5.594, 21.028], [8.772, 7.134, 15.209], [9.096, 3.372, 11.752], [9.212, 10.495, 18.744], [8.765, 7.722, 19.423], [5.13, 8.648, 16.26], [2.442, 5.857, 18.948], [0.608, 9.709, 14.713], [8.343, 3.052, 15.58], [10.354, 6.867, 14.563], [1.851, 8.235, 13.786], [4.289, 6.657, 16.646], [7.617, 9.439, 12.071], [3.946, 0.771, 14.338], [7.133, 1.675, 15.742], [5.744, 10.339, 15.956], [5.647, 7.797, 14.565], [9.644, 8.304, 16.828], [8.63, 0.8, 12.398], [0.515, 1.684, 12.502], [10.454, 1.094, 14.932], [8.297, 0.409, 15.313], [9.808, 8.806, 18.517], [3.222, 4.352, 15.908], [2.827, 6.575, 14.464], [2.221, 0.683, 19.172], [9.601, 8.341, 12.028]]}, "structure_after_r2SCAN": {"cell_angstrom": [10.5, 10.5, 30.0], "elements": "O O Si O Si O O O O O Si Si O O O O O O O Si O O Si O O O O O Si O O O O Si O Si O Si O O Si O O O Si O O O Si O Si Si Si Si Si O O O O O O O O O Si Si Si Si O Si O Si O O O Hf O O O O O O O Hf Hf O O O O O Hf Hf O O O O O O Hf Hf O O Hf O Hf O O Hf Hf O Hf Hf O O Hf O Hf O O Hf O O O O O O Hf O Hf O O Hf O O O Hf O Hf Hf O O Hf Hf O O O W O O O W O O O O Ce O Ce Ce W O O O O O Ce O W O O O O", "tags": "1110110010000111110001001100101010111010100110110100000000110000011111112122121211122221112122111121111112211221122212222121222211221112112221121111111111111111111111111111", "positions_angstrom": [[1.621, 3.896, 11.907], [10.164, 4.316, 9.438], [2.33, 0.394, 9.476], [2.556, 7.418, 8.724], [9.61, 1.849, 11.594], [7.686, 6.015, 13.954], [2.048, 0.667, 7.898], [3.734, 3.728, 5.964], [1.418, 9.593, 9.889], [0.396, 8.59, 7.68], [4.088, 7.032, 8.374], [5.14, 9.681, 6.845], [4.251, 5.845, 7.287], [2.772, 10.03, 12.6], [3.895, 8.119, 11.539], [0.89, 8.578, 18.929], [0.114, 7.296, 9.751], [1.142, 6.486, 11.868], [7.866, 5.01, 7.575], [4.957, 4.532, 6.648], [5.914, 10.472, 8.047], [8.133, 0.024, 9.482], [1.022, 4.642, 8.538], [4.654, 8.32, 7.584], [5.767, 2.047, 14.391], [6.54, 8.863, 10.286], [7.579, 8.41, 7.876], [7.849, 2.363, 8.314], [8.952, 4.458, 10.53], [9.134, 9.117, 5.803], [8.177, 8.544, 14.295], [1.551, 3.405, 7.626], [7.449, 4.299, 9.931], [1.189, 8.236, 9.028], [3.278, 2.069, 12.723], [10.165, 7.044, 11.257], [6.004, 6.605, 12.115], [7.139, 3.821, 8.394], [3.631, 5.585, 11.675], [9.204, 5.132, 5.432], [2.112, 5.27, 11.268], [6.347, 9.361, 5.77], [3.873, 10.435, 6.172], [2.1, 5.088, 9.657], [4.67, 6.732, 11.218], [7.524, 7.031, 5.689], [2.065, 1.755, 10.326], [9.856, 1.618, 10.04], [2.306, 0.413, 6.314], [3.798, 10.402, 10.094], [7.704, 5.474, 6.026], [7.001, 9.549, 8.87], [0.225, 5.644, 5.82], [2.143, 3.384, 6.084], [7.676, 8.526, 6.25], [5.615, 3.677, 7.865], [6.231, 4.824, 5.62], [2.024, 1.841, 5.58], [4.964, 6.612, 9.653], [9.811, 0.81, 7.452], [0.423, 7.21, 5.364], [0.58, 5.734, 7.413], [1.295, 9.807, 5.648], [1.266, 4.502, 5.255], [0.193, 8.676, 6.088], [3.848, 5.649, 15.223], [6.115, 6.36, 13.719], [8.98, 1.239, 8.687], [9.061, 5.888, 11.28], [1.97, 2.318, 11.839], [5.349, 10.224, 12.417], [4.042, 9.756, 11.571], [9.016, 6.809, 22.628], [0.395, 3.012, 20.667], [7.266, 9.562, 24.402], [5.518, 8.273, 24.022], [5.16, 5.225, 14.328], [2.02, 4.289, 22.438], [3.521, 9.137, 15.036], [3.77, 1.879, 24.461], [5.539, 5.293, 18.539], [3.615, 3.153, 20.055], [1.863, 1.687, 15.048], [9.022, 3.03, 24.026], [0.267, 0.445, 22.928], [5.524, 4.281, 22.442], [0.272, 1.879, 24.455], [8.851, 2.489, 19.259], [6.645, 7.853, 16.923], [6.002, 2.494, 19.719], [9.016, 8.274, 24.021], [0.306, 1.665, 19.218], [3.763, 9.563, 24.396], [7.267, 7.121, 24.449], [3.824, 0.248, 20.786], [0.37, 0.258, 20.732], [3.844, 5.581, 20.751], [6.007, 7.622, 19.504], [7.268, 5.69, 22.922], [7.311, 1.13, 19.174], [7.134, 0.032, 20.786], [5.549, 0.083, 18.771], [5.417, 9.31, 20.357], [10.382, 1.991, 16.926], [3.987, 6.812, 18.689], [3.765, 7.123, 24.448], [3.768, 4.318, 24.394], [1.992, 4.488, 20.153], [4.033, 1.525, 18.947], [0.263, 9.564, 24.393], [3.766, 5.692, 22.922], [7.241, 6.386, 18.372], [7.289, 5.182, 20.681], [7.272, 1.877, 24.463], [3.768, 0.445, 22.934], [0.269, 4.32, 24.39], [1.966, 3.078, 16.555], [5.522, 9.532, 22.444], [2.018, 6.812, 22.624], [5.522, 3.027, 24.029], [2.021, 1.559, 22.64], [8.836, 4.995, 18.568], [5.517, 6.805, 22.632], [6.833, 1.909, 17.257], [2.015, 9.535, 22.438], [9.02, 4.284, 22.439], [2.021, 3.031, 24.024], [5.521, 1.556, 22.647], [2.079, 9.686, 20.329], [0.412, 4.444, 16.099], [9.018, 1.56, 22.642], [7.269, 0.442, 22.935], [1.441, 3.283, 18.511], [8.258, 5.834, 16.438], [3.543, 8.282, 20.099], [2.017, 8.275, 24.018], [3.661, 2.007, 17.108], [5.405, 4.288, 20.346], [0.267, 5.694, 22.916], [7.272, 4.318, 24.397], [9.012, 9.535, 22.442], [9.234, 4.251, 20.407], [9.317, 3.921, 16.87], [0.268, 7.124, 24.444], [4.141, 8.692, 17.611], [0.242, 5.536, 20.749], [8.78, 7.08, 15.053], [9.105, 3.373, 11.742], [9.138, 10.44, 18.464], [8.677, 7.69, 19.258], [5.126, 8.602, 16.11], [2.35, 5.809, 18.674], [0.603, 9.665, 14.631], [8.312, 2.978, 15.276], [10.351, 6.804, 14.386], [1.862, 8.214, 13.672], [4.273, 6.617, 16.463], [7.608, 9.44, 12.04], [3.857, 0.785, 14.312], [7.076, 1.642, 15.521], [5.707, 10.314, 15.796], [5.666, 7.75, 14.426], [9.59, 8.177, 16.651], [8.686, 0.821, 12.438], [0.547, 1.686, 12.445], [10.345, 1.022, 14.774], [8.228, 0.325, 15.197], [9.732, 8.739, 18.33], [3.194, 4.306, 15.719], [2.829, 6.516, 14.289], [2.136, 0.624, 18.892], [9.634, 8.368, 11.976]]}, "run_times": ["melt and quench of 2 cells with the learned potential PET-MAD, 64 runs (172 atoms): 3,196 to 5,453 s each on 4 vCPUs (AMD EPYC).", "r²SCAN relaxation, 128 runs (172 atoms): 432 to 8,788 s each on 16 vCPUs (AMD EPYC, Intel Xeon).", "HSE06 single point, 4 runs (172 atoms): 599 to 1,943 s each on 16 vCPUs (AMD EPYC, Intel Xeon)."]}